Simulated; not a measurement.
{"material": "CuZn(110) on NbC(001) (rock salt structure)", "family": "metal films on conducting carbides and nitrides", "design": {"metal": "CuZn(110)", "substrate": "NbC(001)"}, "interface": "CuZn(110) on NbC(001) (rock salt structure)", "metal_structure": "caesium chloride", "model": "A clean film on a clean face, at 0 K. It is strained to a common cell with at least six of its atoms to a layer, and never to a smaller one or a multiple of that, even where the two lattices match, so it usually meets the face at many different sites. The work of adhesion is the work to part them, or twice the metal's surface energy if that is less. The contact angle follows from it by the Young–Dupré equation.", "method": "r²SCAN+rVV10 with PAW at 450 eV, in the DFT code. The learned potential PET-MAD searched for the face's reconstruction and the film's placing, and DFT relaxed the lowest that it found, with the ceramic's lower half held and the film's outer layers rigid. There is no dipole correction. Each material's crystal and surface energy, and an insulator's band edges, were calculated once beforehand, and aren't among this design's timed runs.", "check_against_measurements": {"summary": "The work of adhesion was compared with published wetting, mostly read at second hand (Samsonov 1980, Xiao 1996, Nicholas 1998, Frage 2002, and others). Nearly all is of liquid drops, whose works were divided by 0.78, the median ratio of the liquids' measured tensions to the calculated surface energies. Only six pairs on these crystals were scored, too few for a verdict. Changes between Ag, Cu, Co and Ni on TiN were 0.89 J/m² off, against 1.68 for predicting none. The one change of substrate was 2.7 J/m² off, against a single doubtful angle for Co on ZrN, so the least change is supported only for a change of metal. On TiN and TiC, Ag, Cu, Co and Sn came out 0.5 to 1.2 J/m² too high. Pairs that reacted in the laboratory or were disputed were left out, though some are allowed here, such as Co on TiC. The angle was not scored, and the height is unchecked. Those six are all on the rock salt structure. Two that were found later, Cu on Mo₂C and Ag on Ti₂SnC, were missed by 0.1 and 0.2 J/m². The second was calculated to wet fully, so its value is just twice silver's surface energy. The other structures are unchecked, as are films of Sb, Bi and compounds.", "properties": {"work of adhesion": {"bar": "missed, with an error in a change of 1.30 J/m² where at most 0.45 was allowed, on 4 independent changes where 8 were needed", "least_change_taken_as_resolved": "1.5 J/m²"}}}, "warnings": ["The film is perfectly ordered, and none of its elements is let gather at a face. Its contact angle is only formal."], "work_of_adhesion_J_per_m2": 1.92, "work_to_part_J_per_m2": 1.92, "work_to_part_before_sides_relax_J_per_m2": 2.41, "work_to_part_by_PET_MAD_J_per_m2": 1.47, "given_back_as_sides_relax_J_per_m2": {"film": 0.36, "ceramic": 0.13}, "contact_angle_degrees": 79, "metal_surface_energy_J_per_m2": 1.61, "ceramic_surface_energy_mean_of_both_faces_J_per_m2": 1.97, "first_layer_above_highest_ceramic_atom_angstrom": 2.26, "first_layer_to_nearest_ceramic_atom": {"Cu–Nb": {"least_angstrom": 2.7, "mean_angstrom": 2.73, "film_atoms": 5, "film_atoms_near_the_least": 5, "near_means_within_angstrom": 0.35}, "Cu–C": {"least_angstrom": 2.13, "mean_angstrom": 2.43, "film_atoms": 5, "film_atoms_near_the_least": 4, "near_means_within_angstrom": 0.35}, "Zn–Nb": {"least_angstrom": 2.78, "mean_angstrom": 2.86, "film_atoms": 5, "film_atoms_near_the_least": 5, "near_means_within_angstrom": 0.35}, "Zn–C": {"least_angstrom": 2.26, "mean_angstrom": 2.72, "film_atoms": 5, "film_atoms_near_the_least": 2, "near_means_within_angstrom": 0.35}}, "in_the_top_angstrom_of_a_cell_of_the_bare_face": "1 C and 1 Nb", "area_angstrom2": 60.1, "film_principal_strains": [0.033, -0.0261], "angle_as_laid_between_film_shortest_in_plane_bond_and_face_shortest_repeat_degrees": 7.1, "k_mesh": [4, 3, 1], "crystals": ["CuZn is indexed in Pm-3m, with a = 2.906 Å, as DFT relaxed it. It started from the Crystallography Open Database's entry 9008814, which PET-MAD relaxed first."], "structure_relaxed_by_PET_MAD": {"cell_angstrom": [[3.165, 6.329, 0.0], [-6.329, 6.329, 0.0], [0.0, 0.0, 26.346]], "elements": ["Nb", "Nb", "Nb", "Nb", "Nb", "Nb", "C", "C", "C", "C", "C", "C", "Nb", "Nb", "Nb", "Nb", "Nb", "Nb", "C", "C", "C", "C", "C", "C", "Nb", "Nb", "Nb", "Nb", "Nb", "Nb", "C", "C", "C", "C", "C", "C", "Nb", "Nb", "Nb", "Nb", "Nb", "Nb", "C", "C", "C", "C", "C", "C", "Zn", "Zn", "Zn", "Zn", "Zn", "Cu", "Cu", "Cu", "Cu", "Cu", "Zn", "Zn", "Zn", "Zn", "Zn", "Cu", "Cu", "Cu", "Cu", "Cu", "Zn", "Zn", "Zn", "Zn", "Zn", "Cu", "Cu", "Cu", "Cu", "Cu", "Zn", "Zn", "Zn", "Zn", "Zn", "Cu", "Cu", "Cu", "Cu", "Cu"], "positions_angstrom": [[-1.583, 4.746, 5.676], [-1.583, 7.911, 5.676], [-1.583, 11.076, 5.676], [-4.747, 7.911, 5.676], [1.582, 4.746, 5.676], [1.582, 7.911, 5.676], [-3.165, 6.328, 5.5], [-3.165, 9.492, 5.5], [3.164, 6.328, 5.5], [-0.001, 3.163, 5.5], [-0.001, 6.328, 5.5], [-0.001, 9.492, 5.5], [-3.164, 3.164, 7.774], [-3.164, 6.329, 7.774], [-3.164, 9.494, 7.774], [0.0, 0.0, 7.774], [0.0, 3.164, 7.774], [0.0, 6.329, 7.774], [-1.582, 4.747, 7.774], [-1.582, 7.911, 7.774], [-4.747, 4.747, 7.774], [-4.747, 7.911, 7.774], [1.582, 4.747, 7.774], [-1.582, 1.582, 7.774], [-1.586, 4.748, 10.002], [-1.579, 7.913, 10.0], [-4.731, 4.734, 9.979], [-4.736, 7.898, 9.968], [1.572, 4.764, 9.969], [-1.594, 1.597, 9.977], [-3.161, 6.325, 10.03], [-3.171, 9.495, 10.007], [0.001, -0.002, 10.007], [0.006, 3.162, 10.004], [-0.004, 6.331, 10.03], [-3.164, 3.163, 10.067], [-3.167, 3.166, 12.218], [-3.171, 6.343, 12.17], [-3.184, 9.511, 12.122], [-6.33, 6.334, 12.118], [0.012, 3.154, 12.121], [0.007, 6.323, 12.168], [-1.568, 4.749, 12.398], [-1.6, 7.912, 12.402], [-1.597, 11.065, 12.285], [-4.761, 7.9, 12.363], [1.595, 4.76, 12.379], [1.596, 7.924, 12.29], [-2.054, 10.886, 14.41], [-4.24, 14.446, 14.422], [-6.059, 18.424, 14.878], [-1.619, 15.845, 14.622], [-6.59, 13.24, 14.872], [-2.295, 8.239, 14.4], [-4.508, 11.877, 14.391], [-6.319, 15.819, 14.964], [-1.786, 13.475, 14.375], [-4.043, 17.099, 14.394], [-7.654, 15.055, 16.769], [-3.114, 12.601, 16.491], [-4.928, 16.464, 16.764], [-0.61, 13.894, 16.633], [-5.646, 11.348, 16.624], [-3.417, 10.11, 16.609], [-5.256, 13.948, 16.768], [-0.967, 11.23, 16.775], [-2.823, 15.079, 16.651], [-4.702, 18.907, 16.836], [-2.327, 11.006, 18.791], [-4.226, 14.803, 18.791], [-6.124, 18.601, 18.791], [-1.694, 16.069, 18.791], [-6.757, 13.538, 18.791], [-2.644, 8.474, 18.791], [-4.542, 12.272, 18.791], [-6.441, 16.069, 18.791], [-2.011, 13.538, 18.791], [-3.909, 17.335, 18.791], [-7.707, 15.436, 20.846], [-3.276, 12.905, 20.846], [-5.175, 16.702, 20.846], [-0.745, 14.17, 20.846], [-5.808, 11.639, 20.846], [-3.593, 10.373, 20.846], [-5.492, 14.17, 20.846], [-1.061, 11.639, 20.846], [-2.96, 15.436, 20.846], [-4.859, 19.234, 20.846]]}, "structure_relaxed_by_DFT": {"cell_angstrom": [[3.165, 6.329, 0.0], [-6.329, 6.329, 0.0], [0.0, 0.0, 26.346]], "elements": ["Nb", "Nb", "Nb", "Nb", "Nb", "Nb", "C", "C", "C", "C", "C", "C", "Nb", "Nb", "Nb", "Nb", "Nb", "Nb", "C", "C", "C", "C", "C", "C", "Nb", "Nb", "Nb", "Nb", "Nb", "Nb", "C", "C", "C", "C", "C", "C", "Nb", "Nb", "Nb", "Nb", "Nb", "Nb", "C", "C", "C", "C", "C", "C", "Zn", "Zn", "Zn", "Zn", "Zn", "Cu", "Cu", "Cu", "Cu", "Cu", "Zn", "Zn", "Zn", "Zn", "Zn", "Cu", "Cu", "Cu", "Cu", "Cu", "Zn", "Zn", "Zn", "Zn", "Zn", "Cu", "Cu", "Cu", "Cu", "Cu", "Zn", "Zn", "Zn", "Zn", "Zn", "Cu", "Cu", "Cu", "Cu", "Cu"], "positions_angstrom": [[-1.583, 4.746, 5.676], [-1.583, 7.911, 5.676], [-1.583, 11.076, 5.676], [-4.747, 7.911, 5.676], [1.582, 4.746, 5.676], [1.582, 7.911, 5.676], [-3.165, 6.328, 5.5], [-3.165, 9.492, 5.5], [3.164, 6.328, 5.5], [-0.001, 3.163, 5.5], [-0.001, 6.328, 5.5], [-0.001, 9.492, 5.5], [-3.164, 3.164, 7.774], [-3.164, 6.329, 7.774], [-3.164, 9.494, 7.774], [0.0, 0.0, 7.774], [0.0, 3.164, 7.774], [0.0, 6.329, 7.774], [-1.582, 4.747, 7.774], [-1.582, 7.911, 7.774], [-4.747, 4.747, 7.774], [-4.747, 7.911, 7.774], [1.582, 4.747, 7.774], [-1.582, 1.582, 7.774], [-1.586, 4.742, 9.99], [-1.579, 7.918, 9.988], [-4.729, 4.719, 9.98], [-4.729, 7.916, 9.964], [1.566, 4.744, 9.965], [-1.598, 1.613, 9.978], [-3.16, 6.331, 10.04], [-3.16, 9.499, 10.024], [0.001, 0.001, 10.006], [-0.004, 3.161, 10.022], [-0.003, 6.329, 10.039], [-3.164, 3.165, 10.084], [-3.164, 3.162, 12.25], [-3.18, 6.352, 12.171], [-3.204, 9.525, 12.149], [-6.328, 6.33, 12.115], [0.037, 3.136, 12.149], [0.023, 6.309, 12.167], [-1.554, 4.751, 12.302], [-1.608, 7.91, 12.312], [-1.596, 11.055, 12.236], [-4.754, 7.88, 12.284], [1.59, 4.778, 12.299], [1.598, 7.934, 12.236], [-2.084, 10.875, 14.44], [-4.233, 14.475, 14.456], [-6.096, 18.437, 14.884], [-1.616, 15.855, 14.716], [-6.581, 13.229, 14.878], [-2.263, 8.218, 14.343], [-4.524, 11.878, 14.358], [-6.334, 15.827, 14.947], [-1.784, 13.504, 14.334], [-4.103, 17.131, 14.324], [-7.67, 15.049, 16.736], [-3.116, 12.61, 16.439], [-4.924, 16.465, 16.73], [-0.609, 13.902, 16.615], [-5.667, 11.346, 16.606], [-3.439, 10.145, 16.675], [-5.272, 13.957, 16.76], [-0.971, 11.216, 16.769], [-2.815, 15.06, 16.701], [-4.716, 18.906, 16.82], [-2.33, 10.995, 18.768], [-4.228, 14.792, 18.768], [-6.127, 18.59, 18.768], [-1.697, 16.058, 18.768], [-6.76, 13.527, 18.768], [-2.646, 8.464, 18.768], [-4.545, 12.261, 18.768], [-6.444, 16.058, 18.768], [-2.013, 13.527, 18.768], [-3.912, 17.324, 18.768], [-7.71, 15.426, 20.824], [-3.279, 12.894, 20.824], [-5.178, 16.691, 20.824], [-0.748, 14.16, 20.824], [-5.811, 11.628, 20.824], [-3.596, 10.362, 20.824], [-5.494, 14.16, 20.824], [-1.064, 11.628, 20.824], [-2.963, 15.425, 20.824], [-4.862, 19.223, 20.824]]}, "run_times": ["search of a film's placings with PET-MAD (88 atoms): 61 s on 16 vCPUs (AMD EPYC).", "r²SCAN+rVV10 relaxation of a slab, 5 runs (40 to 88 atoms): 50 to 255 s each on 16 vCPUs (AMD EPYC)."]}